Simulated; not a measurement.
{"formula": "Pd14SbAs", "space_group": "Amm2", "property": "relaxed structure and formation energy", "method": {"name": "r²SCAN", "program": "dft", "known_error": "On alloys and other crystals with few anions or none in our tests, it missed measured formation enthalpies by 0.05 eV per atom and volumes by 1.5% on average. Its competing phases and elements may have used any of our builds. Put on one zero, their energies agreed within 0.13 meV per atom in nine of ten, but about one magnetic run in fifty ended in another state."}, "notes": ["The values with spin–orbit coupling rest on a further run, with no atom moved. All the others leave it out.", "The hull is built from a list of measured and predicted phases of these elements, in the same method. Most of those were relaxed by a learned potential and then loosely by DFT, which in a few left the potential's cell as it was.", "In our tests the cohesive energies of 22 transition metals missed by 0.4 eV per atom on average, and a compound carries its elements' errors in proportion.", "The states at the Fermi level are averaged over about 0.1 eV.", "A label such as Pd1 counts that element's sites, in the structure's order.", "The formation energy is relative to fcc Pd (ferromagnetic in r²SCAN, unlike the real metal; the moments lower that metal by about 10 meV per Pd atom), rhombohedral Sb and black As (not its usual form).", "Our list of phases has no other structure of this formula, so none was compared."], "values": {"formation_energy_eV_per_atom": -0.162, "energy_above_hull_meV_per_atom": 60, "cohesive_energy_eV_per_atom": 4.09, "band_gap_eV": 0.0, "states_at_fermi_level_per_eV_per_atom": 0.82, "unenhanced_sommerfeld_coefficient_mJ_per_K2_per_mol_of_atoms": 1.93, "density_g_per_cm3": 11.43, "volume_Å3_per_atom": 15.31, "magnetic_order": "none", "formation_energy_with_spin_orbit_eV_per_atom": -0.16, "band_gap_with_spin_orbit_eV": 0.0, "states_at_fermi_level_with_spin_orbit_per_eV_per_atom": 0.82, "dimensions_of_bonding": 3, "is_polar": true, "nearest_neighbours_Å": {"Pd–As": 2.6, "Pd–Sb": 2.69, "Pd–Pd": 2.7}, "neighbours": {"Pd1, Pd2 and Pd5": "12 Pd at 2.70 to 3.01 Å [cuboctahedron]", "Pd3": "10 Pd at 2.70 to 2.88 Å, 1 As at 2.80 Å and 1 Sb at 2.84 Å", "Pd4": "1 As at 2.61 Å, 1 Sb at 2.69 Å and 10 Pd at 2.79 to 2.94 Å", "Pd6": "2 As at 2.60 and 3.14 Å, 8 Pd at 2.71 to 2.79 Å and 2 Sb at 2.72 and 3.03 Å", "Pd7": "10 Pd at 2.71 to 2.94 Å, 1 As at 2.74 Å and 1 Sb at 2.74 Å", "Sb": "12 Pd at 2.69 to 3.03 Å [cuboctahedron]", "As": "12 Pd (10 at 2.60 to 2.80 and 2 at 3.14 Å)"}, "lowest_mixture_of_other_formulas": [{"formula": "Pd13Sb2", "space_group": "P-1", "share_of_atoms": 0.469, "formation_energy_eV_per_atom": -0.256, "structure_is_by_analogy": true}, {"formula": "Pd5As", "space_group": "C2/m", "share_of_atoms": 0.375, "formation_energy_eV_per_atom": -0.273, "structure_is_from": "the Materials Project"}, {"formula": "Pd", "share_of_atoms": 0.156}], "energy_above_that_mixture_meV_per_atom": 60}, "structure": {"cell": {"a": 7.43, "b": 8.142, "c": 8.097}, "sites": [["Pd", "2a", 0, 0, 0], ["Pd", "2a", 0, 0, 0.4742], ["Pd", "4c", 0.2266, 0, 0.7349], ["Pd", "4c", 0.2824, 0, 0.2447], ["Pd", "4d", 0, 0.2397, 0.2358], ["Pd", "4e", 0.5, 0.2219, 0.7288], ["Pd", "8f", 0.2535, 0.2498, 0.4844], ["Sb", "2b", 0.5, 0, 0.9796], ["As", "2b", 0.5, 0, 0.4973]], "relaxed_in": "r²SCAN", "before_relaxation": {"source": "a calculated one from the Alexandria database", "space_group": "Amm2", "cell": {"a": 7.42, "b": 8.258, "c": 8.232}, "sites": [["Pd", "2a", 0, 0, 0], ["Pd", "2a", 0, 0, 0.4715], ["Pd", "4c", 0.2247, 0, 0.7337], ["Pd", "4c", 0.2847, 0, 0.243], ["Pd", "4d", 0, 0.2381, 0.2344], ["Pd", "4e", 0.5, 0.2211, 0.7289], ["Pd", "8f", 0.2545, 0.2491, 0.4834], ["Sb", "2b", 0.5, 0, 0.9775], ["As", "2b", 0.5, 0, 0.4968]]}}, "notes_on_the_results": {"notes": ["DFT reaches this structure both by itself and after a learned potential has taken the relaxation's first steps. No distortion of lower symmetry was looked for, except any that an order of spins or orbitals brings, so the crystal may be unstable against one.", "No lower state came from starting with parallel or opposed spins."]}, "run_times": {"relaxation_and_ground_state": ["The learned potential PET-MAD, first guess at the structure, which DFT may not use (16 atoms): 19 s on 4 vCPUs (AMD EPYC).", "r²SCAN single point, 3 runs (16 atoms): from 28 s (144 k-points, light settings) to 65 s (32 k-points, spin-polarised) on 4 vCPUs (Intel Xeon), summing to 2.1 min.", "r²SCAN single point, 18 runs: from 21 s (16 atoms, 144 k-points, spin-polarised, light settings) to 84 s (32 atoms, 72 k-points, spin-polarised, light settings) on 16 vCPUs (Intel Xeon), summing to 12 min.", "r²SCAN relaxation, 2 runs (16 atoms): 20 s (72 k-points, 5 steps) and 36 s (150 k-points, 9 steps) on 16 vCPUs (Intel Xeon).", "r²SCAN single point with band energies (16 atoms, 192 k-points, bands at 144 k-points): 51 s on 16 vCPUs (Intel Xeon).", "r²SCAN single point with density of states (16 atoms, 72 k-points, 576-point k-mesh for the density of states): 30 s on 16 vCPUs (Intel Xeon).", "r²SCAN+SOC single point with density of states (16 atoms, 72 k-points, 576-point k-mesh for the density of states): 1.9 min on 16 vCPUs (Intel Xeon).", "Together these used 4.5 vCPU-hours."]}}